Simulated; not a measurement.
{"formula": "Y8CuZn2", "space_group": "C2/m", "property": "magnetic moments under pressure", "method": {"name": "r²SCAN, from cells of slightly less and more volume with the shape and atoms relaxed, at 0 K", "program": "dft", "known_error": "In our tests of r²SCAN on three strongly magnetic metals, the net moment's fall with pressure was within 12% of the measured one in two of them, but three times too small in YFe₂, and in 29 crystals whose d ln m/d ln V was 1 or more, another meta-GGA found no magnetic order in half, and typically differed by a factor of two in the rest."}, "caution": "The crystal's structure or ground state is in some doubt; see the notes after the results.", "structure": {"cell": {"a": 17.837, "b": 5.123, "c": 6.777, "beta": 106.96}, "sites": [["Y", "4i", 0.0901, 0, 0.4477], ["Y", "4i", 0.1642, 0, 0.9752], ["Y", "4i", 0.2998, 0, 0.6774], ["Y", "4i", 0.4716, 0, 0.2128], ["Cu", "2a", 0, 0, 0], ["Zn", "4i", 0.3159, 0, 0.2732]], "relaxed_in": "r²SCAN", "starting_structure": "a calculated one from the Alexandria database"}, "values": {"log_moment_slope_with_log_volume": 0.89, "hydrostatic_bulk_modulus_GPa": 50.3}, "ground_state": {"method": "r²SCAN", "program": "dft", "energy_above_hull_meV_per_atom": 53, "magnetic_order": "ferromagnetic", "kind_of_order_is_decided_in_this_method": false}, "notes_on_the_results": {"notes": ["With 2% less and more volume (steps of 0.02 in ln V), and the shape and atoms relaxed, in the same magnetic order, the pressure changes by +1.04 and −0.97 GPa, which is a bulk modulus of 50.3 GPa. Each 1% of volume changes a by 0.32%, b by 0.31% and c by 0.31%, and the angles too.", "The integral of the spin density's size, which is 0.10 μB per atom, changes by −2.00% when squeezed and by +1.57% when stretched, so d ln m/d ln V is 0.89. The net moment changes by −0.005 and +0.001 μB per formula unit.", "The remaining notes are on the crystal's structure and ground state.", "The magnetic order is undecided, since a rougher run with opposed spins, which are slight within the atomic spheres, ended near or below parallel spins and wasn't followed up. DFT often gives a metal weak moments that the real one lacks, so this one's may not be real."]}, "run_times": {"this_property": ["r²SCAN relaxation in a fixed cell, 7 runs (11 atoms, 320 k-points, spin-polarised): from 44 s (2 steps) to 3.8 min (4 steps) on 16 vCPUs, summing to 14 min."]}}